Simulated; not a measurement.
{"formula": "Bi5O7(NO3)", "space_group": "P2_1/c", "property": "band gap under pressure", "method": {"name": "r²SCAN, from cells of slightly less and more volume with the shape and atoms relaxed, at 0 K", "program": "dft", "known_error": "In our tests of r²SCAN on nine mostly stiff crystals without moments, the gap's dE/d ln V was on average 1.0 eV from the measured one and its dE/dP 7 meV per GPa, though a soft crystal's error per GPa can be many times that."}, "notes": ["The slopes leave out spin–orbit coupling, which can change them."], "caution": "Some of these results are doubtful; see the notes after them.", "structure": {"cell": {"a": 8.644, "b": 23.362, "c": 5.559, "beta": 108.34}, "sites": [["Bi", "4e", 0.0013, 0.2014, 0.1984], ["Bi", "4e", 0.3018, 0.5613, 0.4132], ["Bi", "4e", 0.3476, 0.6879, 0.905], ["Bi", "4e", 0.3478, 0.189, 0.8778], ["Bi", "4e", 0.3622, 0.0615, 0.4013], ["N", "4e", 0.0035, 0.0741, 0.6867], ["O", "4e", 0.0692, 0.6105, 0.9789], ["O", "4e", 0.0685, 0.5302, 0.7821], ["O", "4e", 0.145, 0.7453, 0.6602], ["O", "4e", 0.1496, 0.083, 0.8171], ["O", "4e", 0.1596, 0.234, 0.6006], ["O", "4e", 0.2525, 0.641, 0.529], ["O", "4e", 0.3986, 0.1455, 0.5705], ["O", "4e", 0.4579, 0.5291, 0.7729], ["O", "4e", 0.4805, 0.7427, 0.7164], ["O", "4e", 0.4877, 0.5968, 0.2937]], "relaxed_in": "r²SCAN", "starting_structure": "a measured one from the Crystallography Open Database"}, "values": {"gap_slope_with_pressure_meV_per_GPa": -140, "gap_slope_with_log_volume_eV": 4.89, "least_direct_gap_slope_with_log_volume_eV": null, "hydrostatic_bulk_modulus_GPa": 34.8}, "ground_state": {"method": "r²SCAN", "program": "dft", "energy_above_hull_meV_per_atom": 0, "band_gap_eV": 3.06, "band_gap_with_spin_orbit_eV": 3.0, "magnetic_order": "none"}, "notes_on_the_results": {"notes": ["With 2% less and more volume (steps of 0.02 in ln V), and the shape and atoms relaxed, the pressure changes by +0.75 and −0.64 GPa, which is a bulk modulus of 34.8 GPa. Each 1% of volume changes a by 0.39%, b by 0.37% and c by 0.31%, and the angles too.", "The r²SCAN gap changes by −99 meV when squeezed and by +97 meV when stretched, so dE/d ln V is 4.89 eV and dE/dP is −140.4 meV per GPa.", "The least direct gap changes by −94 meV when squeezed and by +80 meV when stretched. Those make no single slope. The squeezed side alone gives a dE/d ln V of 4.68 eV and the stretched side 4.01, and neither counts as a result.", "The remaining notes are on the crystal's structure and ground state.", "Without spin–orbit coupling, a wide gap in r²SCAN of an oxide of Bi is typically within about 10% of the measured edge of absorption."]}, "run_times": {"this_property": ["r²SCAN relaxation in a fixed cell, 7 runs (64 atoms, 40 k-points): from 92 s (4 steps) to 5.1 min (10 steps) on 16 vCPUs (AMD EPYC), summing to 25 min.", "r²SCAN single point with band energies, 3 runs (64 atoms, 12 k-points): from 40 s to 47 s (both of those: bands at 37 k-points) on 16 vCPUs (AMD EPYC), summing to 2.2 min.", "Together these used 7.1 vCPU-hours."]}}